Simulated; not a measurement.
{"property": "how strain changes a hop's barrier", "host": "quartz-type GeO2", "formula": "GeO2", "defect": "an interstitial Cu", "symbol": "Cu_i", "method": "Plane-wave PAW DFT, in a supercell of 126 sites with one k-point away from Γ, Gaussian smearing of 0.01 eV and no symmetry, at 0 K and without vibrations, dispersion or spin–orbit coupling. The starts are the lowest form and the highest saddle of the lowest path for long-range travel that a search with elastic bands had found in r²SCAN, without strain and with an older build. r²SCAN relaxed the atoms to 0.005 eV/Å without strain, and to 0.01 at each strain of the series. The saddle, to twice those forces, came from a minimum-mode search that tested its curvature and order once but not its ends, and was mostly followed by relaxations across that mode and our own Newton steps along it. HSE06 and PBEsol each moved the atoms again, without strain. Each method has its own lattice and elastic constants, and its cutoff's middle is 570 eV in r²SCAN, 510 eV in HSE06 and 510 eV in PBEsol. Each relaxed cell was searched for lower electronic states. A strained one starts from the unstrained structure and magnetic order, so another form may come lower under strain. Dipoles come from the stress less the perfect supercell's, averaged over the defect's own symmetry. Charged formation energies have Kumagai and Oba's correction, with r²SCAN's static permittivity and its slope in the strain. Their dipoles take the band edge's own slope, in place of the program's estimated offset. A barrier is a plain difference of energies.", "known_error": "This kind missed its check against measurements. The main methods missed five measured migration volumes, all small, by 93% of their mean size on average. Only one was in a host with a gap, germanium, where r²SCAN has the right sign but over twice the size. No saddle's anisotropy was checked. A migration volume can depend on the supercell's size, mostly in oxides and Ge. In r²SCAN a larger supercell changed 13 of 77 migration volumes by over 10% and 0.5 Å³, with a median of 19% among those. Ten of them were among the 32 in oxides, and two among the five in Ge.", "definitions": "Strain and stress are positive in tension. The conventional cell's a lies along x and its b in the plane of x and y, and tensors are listed as xx, yy, zz, yz, xz and xy. The elastic dipole is minus the formation energy's slope in the strain, with the atoms' chemical potentials fixed. The relaxation volume is that energy's slope in the pressure, where 1 Å³ is 6.24 meV/GPa. It's the crystal's change of volume at a fixed number of sites. An atom's listed neighbours are only its nearest, and may leave out bonds that are over about a tenth longer. A charged defect's values depend on where its electrons go, and have the Fermi level tied to the valence band's top unless they name the conduction band. Where a strain splits either edge, dipoles and slopes take its mean. The barrier is the saddle's energy over the lowest form's, which needn't lie beside it, and leaves out the defect's formation. The migration dipole is the saddle's less the mean over the lowest form's orientations, and a positive migration volume means that pressure raises the barrier. Under biaxial strain the crystal is a film on the named plane with a free face, and under uniaxial stress a bar along the named direction with free sides, both by linear elasticity. Slopes are for the printed orientation under each equivalent plane or direction. The series takes at each sign the one that lowers the energy most, as if the defect could turn, and does so for the form and the saddle separately, so it gives the easiest copy of this hop, which needn't be enough for long-range travel. The barrier's slopes hold only while a strain splits the lowest form's orientations by less than kT.", "notes": ["This charge needn't be the stable one at a given Fermi level.", "Without strain, one such path runs only along one line, or any equivalent one, and the search found none as low that spreads further."], "host_crystal": {"space_group": "P3_121", "a_b_c_Å": {"r²SCAN": [4.987, 4.987, 5.675], "HSE06": [5.066, 5.066, 5.698], "PBEsol": [4.989, 4.989, 5.691]}, "volume_per_atom_Å3": {"r²SCAN": 13.58, "HSE06": 14.07, "PBEsol": 13.63}, "bulk_modulus_GPa": {"r²SCAN": 40, "HSE06": 37, "PBEsol": 36}, "elastic_constants_in_r²SCAN_GPa": {"C11": 62, "C12": 24, "C13": 25, "C33": 111, "C44": 34, "C66": 19}, "band_gap_eV": {"r²SCAN": 4.22, "HSE06": 5.51, "PBEsol": 3.38}, "gap_under_pressure_meV_per_GPa": {"r²SCAN": 41.7, "HSE06": 56.0, "PBEsol": 31.1}}, "lowest_form": {"charge": 1, "net_spin_μB": 0, "structure_in_r²SCAN": {"point_group_within_0.1_Å": "2", "in_words": "One Cu lies between the sites, with 2 O at 1.87 Å.", "nearest_atoms_Å": ["Cu 0.00 0.00 0.00", "O -1.55 -0.99 -0.36", "O 1.63 0.85 0.37"]}, "Bader_charges_and_volumes_in_r²SCAN": "Cu +0.72 e and 13.8 Å³; the perfect host's Ge +2.56 e and 7.6 Å³; the perfect host's O -1.28 e and 16.6 Å³", "elastic_dipole_eV": {"r²SCAN": [2.9, 1.6, 2.8, -0.3, -0.6, 1.1], "HSE06": [2.8, 1.6, 2.1, -0.3, -0.5, 1.0], "PBEsol": [2.4, 1.3, 2.7, -0.3, -0.5, 0.9]}, "relaxation_volume_Å3": {"r²SCAN": 9.3, "HSE06": 9.3, "PBEsol": 8.9}, "relaxation_volume_with_the_Fermi_level_at_the_conduction_band_Å3": {"r²SCAN": 16.0, "HSE06": 18.3, "PBEsol": 13.9}}, "saddle": {"charge": 1, "net_spin_μB": 0, "structure_in_r²SCAN": {"point_group_within_0.1_Å": "1", "in_words": "One Cu lies between the sites, with 4 O at 2.03 to 2.16 Å and 2 Ge at 2.73 to 2.76 Å.", "nearest_atoms_Å": ["Cu 0.00 0.00 0.00", "O -1.78 -0.79 0.60", "O 0.49 1.58 -1.22", "O 0.37 -2.02 -0.43", "O 1.26 1.11 1.36", "Ge -1.28 -2.42 0.09", "Ge 1.46 2.34 0.08"]}, "Bader_charges_and_volumes_in_r²SCAN": "Cu +0.73 e and 13.6 Å³", "elastic_dipole_eV": {"r²SCAN": [1.9, 3.7, 2.5, -0.6, 0.5, 1.2], "HSE06": [1.9, 3.2, 1.9, -0.3, 0.4, 1.1], "PBEsol": [1.6, 3.4, 2.6, -0.7, 0.5, 0.7]}, "relaxation_volume_Å3": {"r²SCAN": 11.0, "HSE06": 10.4, "PBEsol": 11.2}, "relaxation_volume_with_the_Fermi_level_at_the_conduction_band_Å3": {"r²SCAN": 17.6, "HSE06": 19.4, "PBEsol": 16.1}}, "hop": {"largest_moves_between_its_ends": "Cu by (-0.8, 0.5, 1.9) Å", "barrier_eV": {"r²SCAN": 0.23, "HSE06": 0.14, "PBEsol": 0.23}, "migration_dipole_eV": {"r²SCAN": [-0.3, 1.4, -0.3, -0.6, 0.5, 1.2], "HSE06": [-0.3, 1.0, -0.2, -0.3, 0.4, 1.1], "PBEsol": [-0.3, 1.5, 0.0, -0.7, 0.5, 0.7]}, "migration_volume_Å3": {"r²SCAN": 1.7, "HSE06": 1.1, "PBEsol": 2.3}, "slopes_of_the_barrier": {"meV_per_%_of_biaxial_strain": {"(0 0 1)": {"r²SCAN": -13, "HSE06": -8, "PBEsol": -13}}, "meV_per_%_of_strain_under_uniaxial_stress": {"[1 0 0]": {"r²SCAN": 7, "HSE06": 5, "PBEsol": 8}, "[1 1 0]": {"r²SCAN": -24, "HSE06": -20, "PBEsol": -19}, "[0 1 0]": {"r²SCAN": 3, "HSE06": 5, "PBEsol": -2}}}, "classical_rates_with_an_assumed_prefactor_of_1e13_per_s": {"at_400_°C": "A method's barrier is under 3 kT, so such a rate doesn't apply."}}, "agreement_of_the_methods": "Each of the defect's volumes and slopes has 3 methods. Of the 7 that aren't close to zero, they agree on every sign, and their range is a median 21% of the largest size.", "series_in_r²SCAN": {"hydrostatic_pressure": {"volume_change_%": [-1.5, 0.0, 1.5], "pressure_GPa": [0.62, 0.0, -0.58], "lowest_form": {"mean_distance_from_Cu_to_its_2_nearest_O_Å": [1.872, 1.872, 1.873]}, "saddle": {"mean_distance_from_Cu_to_its_4_nearest_O_Å": [2.082, 2.087, 2.094]}, "barrier_eV": [0.235, 0.228, 0.222]}, "biaxial_strain_on_(0 0 1)": {"strain_%": [-2.0, -1.0, 0.0, 1.0, 2.0], "stress_GPa": [-1.6, -0.77, 0.0, 0.72, 1.4], "volume_change_per_unit_strain": 1.54, "lowest_form": {"mean_distance_from_Cu_to_its_2_nearest_O_Å": [1.868, 1.87, 1.872, 1.875, 1.877]}, "saddle": {"mean_distance_from_Cu_to_its_4_nearest_O_Å": [2.076, 2.083, 2.087, 2.09, 2.093]}, "barrier_eV": [0.256, 0.242, 0.228, 0.216, 0.205]}, "uniaxial_stress_along_[1 0 0]_unless_another_is_named": {"strain_%": [-1.0, 0.0, 1.0], "stress_GPa": [-0.51, 0.0, 0.51], "volume_change_per_unit_strain": 0.52, "lowest_form": {"direction": ["[0 1 0]", null, "[1 0 0]"], "mean_distance_from_Cu_to_its_2_nearest_O_Å": [1.876, 1.872, 1.875]}, "saddle": {"direction": ["[1 0 0]", null, "[1 1 0]"], "mean_distance_from_Cu_to_its_4_nearest_O_Å": [2.093, 2.087, 2.092]}, "barrier_eV": [0.238, 0.228, 0.214]}}, "run_times": ["r²SCAN relaxation and search for lower states of the perfect supercell, in the DFT code (126 atoms): 163 s on 8 vCPUs (AMD EPYC).", "r²SCAN relaxation and search for lower states, in the DFT code (127 atoms): 194 s on 8 vCPUs (Intel Xeon).", "r²SCAN relaxations and searches for lower states under strain of the perfect supercell, in the DFT code, 5 runs (126 atoms): 282 to 510 s each on 8 vCPUs (AMD EPYC).", "r²SCAN relaxations and searches for lower states under strain, in the DFT code (127 atoms): 3,201 s on 8 vCPUs (Intel Xeon).", "r²SCAN saddle search and search for lower states, in the DFT code (127 atoms): 880 s on 8 vCPUs (Intel Xeon).", "r²SCAN saddle searches and searches for lower states under strain, in the DFT code (127 atoms): 1,212 s on 8 vCPUs (AMD EPYC).", "HSE06 relaxation and search for lower states of the perfect supercell, in the DFT code (126 atoms): 28 s on one H200.", "HSE06 relaxation and search for lower states, in the DFT code (127 atoms): 25 s on one H200.", "HSE06 saddle search and search for lower states, in the DFT code (127 atoms): 26 s on one H200.", "PBEsol relaxation and search for lower states of the perfect supercell, in the DFT code (126 atoms): 83 s on 8 vCPUs (AMD EPYC).", "PBEsol relaxation and search for lower states, in the DFT code (127 atoms): 77 s on 8 vCPUs (AMD EPYC).", "PBEsol saddle search and search for lower states, in the DFT code (127 atoms): 118 s on 8 vCPUs (AMD EPYC)."]}